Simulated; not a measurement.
{"material": "amorphous Al₂Zr₂O₇ on GaN", "family": "amorphous insulators on GaN and silicon carbide", "design": {"channel": "GaN", "host": "Zr", "guest": "Al", "share": 0.5, "nitrogen": 0}, "what": "one cell of amorphous Al₂Zr₂O₇", "formula": "Al20Zr20O70", "method": "Quenched from the melt with the learned potential PET-MAD, which also gave the vibrations, and relaxed with its cell in r²SCAN (our DFT code). The gap with vibrations is from one snapshot, so its difference from the gap at rest is noisy. A gap is at Γ. It passes over one filled level for every 20 anions, and up to as many empty ones that are spread over fewer than ten atoms. The optical permittivity is from r²SCAN in VASP.", "check_against_measurements": {"summary": "Barriers for holes were compared with 18 photoemission values from three groups, mostly of simple oxides on GaN. A change of insulator within one group's values was 0.63 eV off, against 1.03 eV for predicting no change, but among the metal oxides alone it was hardly better than predicting no change. Barriers for electrons failed the same check (1.6 eV off, no better than no change), and oxynitrides, the interface's own dipole and the other properties are unchecked.", "properties": {"barrier for holes": {"bar": "missed, with an error in a change of 0.63 eV, where 0.5 was allowed and predicting no change gives 1.03", "least_change_taken_as_resolved": "0.65 eV"}}, "failed": {"barrier for electrons": "an error in a change of 1.63 eV, against a bar of 0.50 and 1.60 for predicting no change"}}, "known_limit": "Against 12 measured cases on GaN and SiC, ten of this method's conduction edges were within about 0.8 eV, as often high as low. MgO's was about 3 eV too low, and that of an oxide of Al and Ti 1.5 eV too high. So a change in the barrier for electrons between insulators was no better than predicting none.", "caveats": ["By our own rule, a cell is partly crystallised if its cations' strongest Bragg peak is over half a perfect crystal's. Glassy ones have 0.15 to 0.4 of it, and some lie between.", "The hybrid's gaps of these glasses can miss those of real films by about 2 eV either way. Silica's is 9.9 eV against a measured 8.9 (Afanas'ev and Stesmans, 2000), and MgO's barriers on GaN are 2.3 eV for holes and 0.1 for electrons, against a measured 1.2 and 2.8 (Supardan and colleagues, 2019)."], "quench_ps": 13.8, "partly_crystallised": false, "density_g_cm3": 4.313, "optical_permittivity_zz": 3.7, "gap_ev": {"r2scan": 4.565, "hse06": 5.698, "dielectric_dependent_pbe0": 6.671, "dielectric_dependent_pbe0_with_vibrations": 6.619}, "cations": {"Al": {"anions_around": 4.65, "median_bond_angstrom": 1.808}, "Zr": {"anions_around": 6.45, "median_bond_angstrom": 2.132}}, "largest_force_left_ev_angstrom": 0.034, "structure_from_learned_potential": {"lattice_angstrom": [[11.048, 0.0, 0.0], [0.0, 11.048, 0.0], [0.0, 0.0, 11.048]], "sites_fractional": [["O", 0.0372, 0.9808, 0.4561], ["Al", 0.2296, 0.0133, 0.7905], ["O", 0.8956, 0.8276, 0.2034], ["O", 0.5778, 0.6486, 0.2206], ["Al", 0.4268, 0.1301, 0.4276], ["O", 0.4657, 0.7258, 0.406], ["Al", 0.1117, 0.4295, 0.8151], ["O", 0.2008, 0.9892, 0.9446], ["O", 0.256, 0.3526, 0.4987], ["Zr", 0.4998, 0.4904, 0.6861], ["O", 0.1923, 0.743, 0.552], ["Zr", 0.765, 0.7214, 0.6723], ["O", 0.8638, 0.4203, 0.5394], ["Zr", 0.4006, 0.3207, 0.8933], ["O", 0.1658, 0.0556, 0.1917], ["O", 0.2176, 0.3698, 0.9158], ["O", 0.4407, 0.1971, 0.5705], ["Zr", 0.309, 0.9915, 0.0863], ["Al", 0.0256, 0.0797, 0.1157], ["O", 0.0802, 0.5369, 0.0982], ["O", 0.7491, 0.301, 0.3518], ["Al", 0.47, 0.2607, 0.1579], ["Al", 0.8389, 0.9832, 0.9246], ["O", 0.6926, 0.524, 0.3655], ["Zr", 0.8918, 0.9025, 0.3692], ["O", 0.9033, 0.9032, 0.8051], ["O", 0.2657, 0.1114, 0.4504], ["O", 0.4518, 0.5044, 0.8765], ["Al", 0.2352, 0.6899, 0.0995], ["Zr", 0.7573, 0.4355, 0.2086], ["O", 0.5845, 0.0797, 0.7076], ["O", 0.705, 0.8162, 0.3316], ["Zr", 0.7296, 0.7721, 0.1338], ["O", 0.953, 0.7155, 0.6506], ["O", 0.5858, 0.715, 0.0071], ["Zr", 0.2648, 0.7222, 0.7433], ["O", 0.3369, 0.9209, 0.7093], ["Zr", 0.0501, 0.8164, 0.9326], ["O", 0.7223, 0.2155, 0.5773], ["Zr", 0.1084, 0.1302, 0.3645], ["O", 0.3424, 0.3382, 0.0932], ["Al", 0.4785, 0.7486, 0.1268], ["Zr", 0.0069, 0.6624, 0.2346], ["O", 0.3344, 0.8227, 0.1327], ["O", 0.8109, 0.2655, 0.1476], ["O", 0.9933, 0.4288, 0.9182], ["O", 0.4464, 0.7341, 0.7899], ["Zr", 0.3098, 0.6565, 0.4213], ["Zr", 0.6028, 0.0573, 0.0402], ["O", 0.0954, 0.3373, 0.6826], ["O", 0.5318, 0.2277, 0.0023], ["O", 0.4282, 0.2506, 0.3204], ["O", 0.5669, 0.3976, 0.1757], ["Al", 0.7917, 0.1653, 0.2771], ["O", 0.3801, 0.6104, 0.1058], ["O", 0.728, 0.9041, 0.0045], ["O", 0.6616, 0.8692, 0.7039], ["O", 0.322, 0.1568, 0.8018], ["O", 0.163, 0.5596, 0.736], ["O", 0.1966, 0.6631, 0.2739], ["O", 0.9779, 0.7297, 0.4034], ["O", 0.6758, 0.6719, 0.5371], ["O", 0.0947, 0.7734, 0.1062], ["Al", 0.7172, 0.4019, 0.4706], ["O", 0.9423, 0.4784, 0.2941], ["O", 0.6703, 0.0826, 0.2084], ["Al", 0.9223, 0.5492, 0.0021], ["Zr", 0.0002, 0.9286, 0.6463], ["Al", 0.6226, 0.6753, 0.3853], ["O", 0.3735, 0.4958, 0.3288], ["O", 0.098, 0.5224, 0.4983], ["O", 0.2187, 0.7131, 0.9256], ["O", 0.6458, 0.5997, 0.768], ["O", 0.8377, 0.6154, 0.1421], ["O", 0.5457, 0.3263, 0.7725], ["Al", 0.049, 0.6712, 0.5356], ["Zr", 0.7181, 0.0244, 0.5838], ["Al", 0.5771, 0.2375, 0.6468], ["Zr", 0.5006, 0.9262, 0.7753], ["O", 0.1749, 0.3045, 0.268], ["O", 0.8858, 0.0765, 0.6466], ["O", 0.834, 0.876, 0.5494], ["O", 0.0136, 0.2579, 0.4547], ["O", 0.031, 0.2263, 0.0485], ["O", 0.5636, 0.8847, 0.1709], ["O", 0.586, 0.3986, 0.5599], ["O", 0.4368, 0.0966, 0.1525], ["O", 0.3502, 0.5755, 0.5937], ["Al", 0.9887, 0.4187, 0.4322], ["Al", 0.4706, 0.5209, 0.2024], ["Al", 0.2184, 0.4655, 0.6096], ["Zr", 0.2635, 0.2143, 0.6313], ["O", 0.5324, 0.0134, 0.428], ["O", 0.1305, 0.8568, 0.7644], ["O", 0.131, 0.0765, 0.679], ["O", 0.9408, 0.087, 0.2551], ["O", 0.9707, 0.9778, 0.0119], ["O", 0.4662, 0.9683, 0.9476], ["Al", 0.5391, 0.6374, 0.8827], ["Al", 0.6195, 0.9609, 0.3078], ["O", 0.7657, 0.0407, 0.3985], ["O", 0.3306, 0.3791, 0.7091], ["Al", 0.307, 0.352, 0.3503], ["Zr", 0.9108, 0.2594, 0.6333], ["Zr", 0.861, 0.2868, 0.9671], ["Zr", 0.1522, 0.3655, 0.0883], ["O", 0.7643, 0.1216, 0.9444], ["O", 0.7917, 0.4476, 0.0151], ["O", 0.9278, 0.6859, 0.9252], ["O", 0.8476, 0.2938, 0.7876]]}, "structure_after_r2scan": {"lattice_angstrom": [[10.795, -0.293, -0.097], [-0.293, 10.991, 0.151], [-0.097, 0.151, 11.316]], "sites_fractional": [["O", 0.0336, 0.9816, 0.4606], ["Al", 0.2322, 0.0143, 0.7902], ["O", 0.8948, 0.8329, 0.2087], ["O", 0.568, 0.6424, 0.2191], ["Al", 0.4264, 0.126, 0.4294], ["O", 0.467, 0.7352, 0.397], ["Al", 0.1234, 0.4188, 0.8192], ["O", 0.1984, 0.9906, 0.9406], ["O", 0.2565, 0.3528, 0.4962], ["Zr", 0.515, 0.4986, 0.6748], ["O", 0.1975, 0.7428, 0.5582], ["Zr", 0.7572, 0.7214, 0.6633], ["O", 0.8704, 0.4212, 0.5364], ["Zr", 0.4163, 0.3152, 0.8805], ["O", 0.1606, 0.0518, 0.1946], ["O", 0.2297, 0.3561, 0.9224], ["O", 0.4458, 0.1911, 0.5687], ["Zr", 0.2958, 0.9844, 0.0897], ["Al", 0.0192, 0.0808, 0.1205], ["O", 0.0929, 0.549, 0.098], ["O", 0.752, 0.3021, 0.3499], ["Al", 0.4692, 0.2593, 0.1624], ["Al", 0.8328, 0.9871, 0.9235], ["O", 0.702, 0.5264, 0.3634], ["Zr", 0.8867, 0.9, 0.3717], ["O", 0.8989, 0.9114, 0.8071], ["O", 0.2624, 0.1101, 0.4513], ["O", 0.4565, 0.4994, 0.8678], ["Al", 0.2216, 0.6835, 0.0814], ["Zr", 0.7607, 0.4359, 0.2066], ["O", 0.5916, 0.0813, 0.7091], ["O", 0.7009, 0.8108, 0.3343], ["Zr", 0.7258, 0.7691, 0.1379], ["O", 0.9499, 0.7157, 0.6458], ["O", 0.5804, 0.7115, 0.0097], ["Zr", 0.2593, 0.7267, 0.745], ["O", 0.3398, 0.9249, 0.7147], ["Zr", 0.0444, 0.8277, 0.9292], ["O", 0.7249, 0.2179, 0.5721], ["Zr", 0.1046, 0.1351, 0.3633], ["O", 0.35, 0.364, 0.1237], ["Al", 0.4703, 0.7413, 0.1254], ["Zr", 0.0079, 0.6706, 0.2395], ["O", 0.3287, 0.8154, 0.1256], ["O", 0.8115, 0.2663, 0.1494], ["O", 0.0097, 0.4334, 0.9264], ["O", 0.4439, 0.7362, 0.7959], ["Zr", 0.3103, 0.6562, 0.423], ["Zr", 0.5997, 0.0555, 0.0478], ["O", 0.1046, 0.3353, 0.6841], ["O", 0.5259, 0.2317, 0.0083], ["O", 0.4293, 0.2485, 0.3234], ["O", 0.5726, 0.3984, 0.1778], ["Al", 0.7897, 0.1666, 0.2797], ["O", 0.3649, 0.6053, 0.0979], ["O", 0.7232, 0.905, 0.0097], ["O", 0.6537, 0.8669, 0.6944], ["O", 0.3302, 0.1569, 0.796], ["O", 0.1769, 0.5516, 0.7387], ["O", 0.1895, 0.673, 0.287], ["O", 0.9723, 0.7295, 0.4062], ["O", 0.6466, 0.6476, 0.5448], ["O", 0.091, 0.7793, 0.1008], ["Al", 0.7202, 0.3996, 0.4659], ["O", 0.9512, 0.4826, 0.2935], ["O", 0.6604, 0.0831, 0.2153], ["Al", 0.9316, 0.554, 0.0004], ["Zr", 0.9962, 0.9317, 0.6445], ["Al", 0.6154, 0.6639, 0.3829], ["O", 0.3727, 0.5001, 0.3275], ["O", 0.1037, 0.5252, 0.5025], ["O", 0.2075, 0.7168, 0.92], ["O", 0.6512, 0.6093, 0.7759], ["O", 0.8396, 0.618, 0.1378], ["O", 0.5632, 0.3292, 0.7685], ["Al", 0.0479, 0.672, 0.5353], ["Zr", 0.7098, 0.0229, 0.5769], ["Al", 0.5835, 0.2399, 0.6462], ["Zr", 0.5052, 0.9279, 0.7832], ["O", 0.1708, 0.3028, 0.2688], ["O", 0.8836, 0.0761, 0.6392], ["O", 0.8238, 0.8731, 0.5483], ["O", 0.0129, 0.2576, 0.456], ["O", 0.0325, 0.2301, 0.0554], ["O", 0.5598, 0.881, 0.1716], ["O", 0.5893, 0.3955, 0.5567], ["O", 0.4266, 0.0953, 0.1536], ["O", 0.3619, 0.5733, 0.5866], ["Al", 0.9939, 0.4193, 0.4301], ["Al", 0.4523, 0.505, 0.1882], ["Al", 0.2251, 0.4631, 0.6106], ["Zr", 0.2687, 0.2133, 0.6256], ["O", 0.5284, 0.0084, 0.429], ["O", 0.1265, 0.8608, 0.7623], ["O", 0.1328, 0.0769, 0.6774], ["O", 0.9367, 0.088, 0.2566], ["O", 0.9662, 0.9839, 0.0123], ["O", 0.4647, 0.97, 0.95], ["Al", 0.538, 0.638, 0.8834], ["Al", 0.6109, 0.9526, 0.3109], ["O", 0.7641, 0.0391, 0.3983], ["O", 0.3433, 0.3765, 0.7015], ["Al", 0.3098, 0.3512, 0.351], ["Zr", 0.915, 0.2601, 0.6336], ["Zr", 0.8635, 0.2889, 0.9706], ["Zr", 0.1603, 0.3741, 0.0894], ["O", 0.7575, 0.1231, 0.9472], ["O", 0.7991, 0.4474, 0.0134], ["O", 0.926, 0.6873, 0.9182], ["O", 0.8712, 0.2829, 0.7929]]}, "run_times": ["r²SCAN and HSE06 on the channel's crystal in our DFT code (4 atoms): 11 s on 16 vCPUs (Intel Xeon).", "melt, quench and vibrations of the glass with PET-MAD, 6 runs (110 atoms): 1,083 to 4,447 s each on 4 vCPUs (AMD EPYC, Intel Xeon).", "r²SCAN relaxation of the glass in our DFT code, 6 runs (110 atoms): 102 to 348 s each on 16 vCPUs (AMD EPYC, Intel Xeon).", "levels of the glass in our DFT code, once with HSE06 and twice with dielectric-dependent PBE0, 6 runs (110 atoms): 188 to 1,112 s each on 16 vCPUs (AMD EPYC, Intel Xeon).", "melt and quench of the insulator on the channel with PET-MAD, 10 runs (287 atoms): 659 to 1,828 s each on 16 vCPUs (AMD EPYC, Intel Xeon).", "r²SCAN relaxation of the stack in our DFT code, 10 runs (377 atoms): 297 to 1,353 s each on 16 vCPUs (AMD EPYC, Intel Xeon)."]}